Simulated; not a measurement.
{"formula": "CrFe3Rh12", "space_group": "P4/mmm", "property": "relaxed structure and formation energy", "method": {"name": "r²SCAN", "program": "dft", "known_error": "On magnetic metals in our tests, it missed measured formation enthalpies by 0.08 eV per atom and volumes by 2% on average. Its competing phases and elements may have used any of our builds. Put on one zero, their energies agreed within 0.13 meV per atom in nine of ten, but about one magnetic run in fifty ended in another state."}, "notes": ["A learned potential took the relaxation's first steps, and DFT finished it. No distortion of lower symmetry was looked for, except any that an order of spins or orbitals brings, so the crystal may be unstable against one.", "The hull is built from a list of measured and predicted phases of these elements, in the same method. Most of those were relaxed by a learned potential and then loosely by DFT, which in a few left the potential's cell as it was.", "In our tests the cohesive energies of 22 transition metals missed by 0.4 eV per atom on average, and a compound carries its elements' errors in proportion.", "The states at the Fermi level are averaged over about 0.1 eV.", "A label such as Fe1 counts that element's sites, in the structure's order.", "The formation energy is relative to antiferromagnetic bcc Cr, ferromagnetic bcc Fe and fcc Rh.", "Our list of phases has no other structure of this formula, so none was compared.", "r²SCAN puts the magnetic metals Cr, Fe and Co too low in energy beside many of their compounds, so one that has been made can seem unstable, most of all where that element is among its competing phases. In our tests, the formation energies of CoSb, Co₂P, Zr₂Co, HfCo₂, FeGe, FeSi and Cr₃Si lay about 0.1 to 0.2 eV per atom above measured ones, but those of Pt's alloys with Cr or Fe (CrPt₃, FePt, FePt₃ and Fe₃Pt) lay about as far below.", "r²SCAN can give a metal moments that are too large, or that the real one lacks, and can choose the wrong order."], "structure": {"cell": {"a": 3.778, "c": 15.137}, "sites": [["Cr", "1a", 0, 0, 0], ["Fe", "1b", 0, 0, 0.5], ["Fe", "2g", 0, 0, 0.252], ["Rh", "1c", 0.5, 0.5, 0], ["Rh", "1d", 0.5, 0.5, 0.5], ["Rh", "2h", 0.5, 0.5, 0.2494], ["Rh", "4i", 0, 0.5, 0.1242], ["Rh", "4i", 0, 0.5, 0.3749]], "relaxed_in": "r²SCAN", "before_relaxation": {"source": "a calculated one from the Alexandria database", "space_group": "P4/mmm", "cell": {"a": 3.803, "c": 15.203}, "sites": [["Cr", "1a", 0, 0, 0], ["Fe", "1b", 0, 0, 0.5], ["Fe", "2g", 0, 0, 0.25], ["Rh", "1c", 0.5, 0.5, 0], ["Rh", "1d", 0.5, 0.5, 0.5], ["Rh", "2h", 0.5, 0.5, 0.2489], ["Rh", "4i", 0, 0.5, 0.1229], ["Rh", "4i", 0, 0.5, 0.3744]]}}, "values": {"formation_energy_eV_per_atom": -0.117, "energy_above_hull_meV_per_atom": 12, "cohesive_energy_eV_per_atom": 5.29, "band_gap_eV": 0.0, "states_at_fermi_level_per_eV_per_atom": 0.82, "unenhanced_sommerfeld_coefficient_mJ_per_K2_per_mol_of_atoms": 1.94, "density_g_per_cm3": 11.18, "volume_Å3_per_atom": 13.5, "magnetic_order": "ferrimagnetic", "kind_of_order_is_decided_in_this_method": true, "net_moment_μB_per_formula_unit": 10.82, "dimensions_of_bonding": 3, "is_polar": false, "nearest_neighbours_Å": {"Fe–Rh": 2.65, "Cr–Rh": 2.67, "Rh–Rh": 2.67}, "neighbours": {"Cr": "12 Rh at 2.67 Å [cuboctahedron]", "Fe1 and Fe2": "12 Rh at 2.65 to 2.70 Å [cuboctahedron]", "Rh1": "8 Rh at 2.67 Å and 4 Cr at 2.67 Å [cuboctahedron]", "Rh2, Rh3 and Rh5": "4 Fe at 2.65 to 2.67 Å and 8 Rh at 2.67 to 2.68 Å [cuboctahedron]", "Rh4": "2 Cr at 2.67 Å, 8 Rh (6 at 2.67 and 2 at 2.68 Å) and 2 Fe at 2.70 Å [cuboctahedron]"}, "shortest_distances_of_other_pairs_Å": {"Fe–Fe": 3.75, "Cr–Cr": 3.78, "Cr–Fe": 3.81}, "lowest_mixture_of_other_formulas": [{"formula": "FeRh7", "space_group": "Fm-3m", "share_of_atoms": 0.5, "formation_energy_eV_per_atom": -0.065, "structure_is_from": "Alexandria"}, {"formula": "CrRh3", "space_group": "Pm-3m", "share_of_atoms": 0.25, "formation_energy_eV_per_atom": -0.155, "structure_is_from": "the Materials Project"}, {"formula": "FeRh", "space_group": "Pm-3m", "share_of_atoms": 0.25, "formation_energy_eV_per_atom": -0.235, "structure_is_from": "the Materials Project"}], "energy_above_that_mixture_meV_per_atom": 12}, "run_times": {"relaxation_and_ground_state": ["The learned potential PET-OMat, first guess at the structure, which DFT may not use (16 atoms): 10 s on 4 vCPUs (AMD EPYC).", "r²SCAN single point, 9 runs (16 atoms): from 27 s (196 k-points, light settings) to 60 s (196 k-points, spin-polarised, light settings) on 4 vCPUs (Intel Xeon), summing to 6.4 min.", "r²SCAN single point, 11 runs (spin-polarised): from 11 s (16 atoms, 256 k-points, light settings) to 62 s (16 atoms, 972 k-points) on 16 vCPUs, summing to 5.7 min.", "r²SCAN relaxation, 2 runs (16 atoms, 196 k-points, spin-polarised, 5 steps): 15 to 22 s each on 16 vCPUs (AMD EPYC).", "r²SCAN single point with band energies (16 atoms, 972 k-points, bands at 111 k-points, spin-polarised): 40 s on 16 vCPUs (AMD EPYC).", "Together these used 2.3 vCPU-hours."]}}